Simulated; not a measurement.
{"formula": "C15H11NO3", "space_group": "P-1", "property": "effective masses", "method": {"name": "r²SCAN+rVV10 without spin–orbit coupling or phonons, as the bare bands' conductivity masses, averaged over each edge's carriers at 300 K", "program": "The DFT code and BoltzTraP2 26.3.1"}, "notes": ["A carrier's mass is the harmonic mean over directions.", "The distance to the next band is the least at one k-point, among the states within 0.1 eV of the edge.", "Values are capped at 50 mₑ. A heavier mass is only rough, and the interpolation's noise can make it far too light.", "Coordinates of k are in the reciprocal axes of the conventional cell.", "The remaining notes are on the crystal's structure and ground state.", "In a crystal of molecules, the gap in r²SCAN+rVV10 was typically 35 to 45% narrower than by G₀W₀ in our tests."], "caution": "Some of these results are doubtful; see the notes after them.", "values": {"electron_mass_mₑ": 6.0, "electron_masses_by_direction_mₑ": {"at 11° from the normal to the ab plane": 2.5, "at 14° from [110]": 13, "at 14° from [1−10]": 36}, "electron_density_of_states_mass_mₑ": 8.5, "effective_density_of_conduction_states_at_300_K_per_cm3": 6.2e+20, "conduction_bottom_at": "near k = (0.14, 0.14, 0.5)", "distance_to_the_next_conduction_band_eV": 0.01, "hole_mass_mₑ": 3.2, "hole_masses_by_direction_mₑ": {"at 4° from [10−1]": 1.3, "at 17° from the normal to the ac plane": 5.4, "at 26° from [110]": "over 50"}, "hole_density_of_states_mass_mₑ": 5.3, "effective_density_of_valence_states_at_300_K_per_cm3": 3.1e+20, "valence_top_at": "Γ", "distance_to_the_next_valence_band_eV": 0.06}, "structure": {"cell": {"a": 6.37, "b": 9.653, "c": 10.149, "alpha": 66, "beta": 74.45, "gamma": 75.82}, "sites": [["C", "2i", 0.0277, 0.2021, 0.4438], ["C", "2i", 0.0171, 0.3388, 0.8009], ["C", "2i", 0.0369, 0.3143, 0.9417], ["C", "2i", 0.0655, 0.8484, 0.4086], ["C", "2i", 0.092, 0.7843, 0.6599], ["C", "2i", 0.1147, 0.7454, 0.9146], ["C", "2i", 0.1871, 0.3961, 0.6854], ["C", "2i", 0.1979, 0.3168, 0.1215], ["C", "2i", 0.2202, 0.3488, 0.9647], ["C", "2i", 0.28, 0.8834, 0.3599], ["C", "2i", 0.3072, 0.8201, 0.6114], ["C", "2i", 0.3718, 0.4298, 0.7095], ["C", "2i", 0.3733, 0.9367, 0.2023], ["C", "2i", 0.3901, 0.4072, 0.8503], ["C", "2i", 0.3994, 0.8677, 0.4635], ["H", "2i", 0.0295, 0.1364, 0.6716], ["H", "2i", 0.1251, 0.6873, 0.2186], ["H", "2i", 0.1348, 0.8641, 0.887], ["H", "2i", 0.1929, 0.2295, 0.4069], ["H", "2i", 0.1755, 0.4154, 0.5743], ["H", "2i", 0.2789, 0.676, 0.9115], ["H", "2i", 0.3717, -0.0029, 0.9437], ["H", "2i", 0.4036, 0.8088, 0.6892], ["H", "2i", 0.4346, 0.105, 0.5731], ["H", "2i", 0.5006, 0.4759, 0.6174], ["H", "2i", 0.4718, 0.5621, 0.1297], ["O", "2i", 0.27, 0.9475, 0.11], ["O", "2i", 0.3274, 0.3361, 0.1803], ["O", "2i", 0.4272, 0.0277, 0.8334], ["N", "2i", 0.0016, 0.7385, 0.8094]], "relaxed_in": "r²SCAN+rVV10", "starting_structure": "a measured one from the Crystallography Open Database"}, "ground_state": {"method": "r²SCAN+rVV10", "program": "dft", "energy_above_hull_meV_per_atom": 173, "magnetic_order": "none"}, "notes_on_the_results": {"notes": ["Holes, whose edge lies at Γ: 1.33 mₑ at 4° from [10−1], 5.42 at 17° from the normal to the ac plane and 97 at 26° from [110], with a harmonic mean of 3.17. Their density-of-states mass, with all bands and valleys, is 5.30 mₑ. At the edge's own wavevector, the next band lies 0.29 eV lower. Among the states within 0.1 eV of the edge, that vertical distance falls to about 0.06 eV.", "HSE06 puts the conduction bottom at zone-boundary point k = (0, 0.5, 0.5), so the electrons' masses may differ from these.", "The remaining notes are on the crystal's structure and ground state.", "Its volume ends 7% smaller than in the measured structure from which it began. The calculation leaves out thermal and zero-point expansion."], "on_the_method": {"known_error": "We have no test on crystals of molecules or on bands as narrow as its electrons' and holes', whose masses depend strongly on the functional, and whose real carriers often hop as small polarons."}}, "run_times": {"this_property": ["r²SCAN+rVV10 single point with band energies, 6 runs (60 atoms, 24 k-points): from 10 s (bands at 58 k-points) to 87 s (bands at 275 k-points) on 16 vCPUs, summing to 3.8 min.", "BoltzTraP2, band interpolation and Boltzmann transport (60 atoms, 4 bands, 601 irreducible k-points): 7 s on 4 vCPUs (AMD EPYC).", "Together these used 62 vCPU-minutes."]}}